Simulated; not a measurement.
{"formula": "C10H6N2S2", "space_group": "C2/c", "property": "band gap", "method": {"name": "HSE06, without phonons or spin–orbit coupling, but for the values that name the coupling", "program": "dft", "known_error": ""}, "notes": ["Coordinates of k are in the reciprocal axes of the conventional cell."], "structure": {"cell": {"a": 12.199, "b": 7.239, "c": 10.219, "beta": 106.91}, "sites": [["C", "8f", 0.0432, 0.0195, 0.2126], ["C", "8f", 0.0672, 0.1768, 0.1449], ["C", "8f", 0.1066, 0.1387, 0.7053], ["C", "8f", 0.1475, 0.1661, 0.0723], ["C", "8f", 0.1841, 0.1371, 0.6291], ["H", "8f", 0.0965, 0.2633, 0.7593], ["H", "8f", 0.1668, 0.2891, 0.0219], ["H", "8f", 0.2321, 0.261, 0.6211], ["N", "8f", 0.2044, 0.012, 0.0625], ["S", "8f", 0.0066, 0.3852, 0.353]], "relaxed_in": "r²SCAN+rVV10", "starting_structure": "a measured one from the Crystallography Open Database"}, "values": {"band_gap_eV": 2.51, "gap_type": "indirect", "valence_top_at": "zone-boundary point k = (0.5, 0.5, 0)", "conduction_bottom_at": "zone-boundary point k = (1, 0, 0)", "least_direct_gap_eV": 2.7, "least_direct_gap_at": "zone-boundary point k = (1, 0, 0)", "band_gap_with_spin_orbit_eV": 2.51}, "ground_state": {"method": "r²SCAN+rVV10", "program": "dft", "energy_above_hull_meV_per_atom": 256, "band_gap_eV": 1.67, "magnetic_order": "none"}, "notes_on_the_results": {"notes": ["Spin–orbit coupling doesn't change the gap in r²SCAN on this structure, and so is taken not to change HSE06's."]}, "run_times": {"this_property": ["HSE06 single point with band energies (40 atoms, 30 k-points, bands at 5 k-points): 21 s on 16 vCPUs (AMD EPYC).", "r²SCAN single point (40 atoms, 24 k-points): 7 s on 4 vCPUs (AMD EPYC).", "r²SCAN single point (40 atoms, 96 k-points): 12 s on 16 vCPUs (AMD EPYC).", "r²SCAN single point with band energies, 3 runs (40 atoms, 24 k-points): from 7 s (bands at 30 k-points) to 14 s (bands at 79 k-points) on 16 vCPUs (AMD EPYC), summing to 28 s.", "r²SCAN+SOC single point with band energies (40 atoms, 24 k-points, with a search for the band edges over many further k-points): 24 s on 16 vCPUs (AMD EPYC).", "Together these used 23 vCPU-minutes.", "Of these, the runs added for a study of the band edges with spin–orbit coupling (methods run: r²SCAN, r²SCAN+SOC) used 18 vCPU-minutes.", "A calculation may also rest on runs that weren't added for it."]}}